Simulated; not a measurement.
{"formula": "Sr2Pt3AuGe4", "space_group": "P-4m2", "property": "plasma frequency and Fermi velocity", "method": {"name": "r²SCAN", "program": "The DFT code and BoltzTraP2 26.3.1", "known_error": "In our tests on 28 metals, its plasma frequencies missed the measured ones by 13% in the median and were mostly too high, most of all in the magnets Fe and FeSn, at 1.7 and 2.6 times the measured."}, "notes": ["BoltzTraP2 interpolated the bands from 252 irreducible k-points. The sums over the Fermi surface are at 300 K, without spin–orbit coupling. The plasma frequency is Drude's, unscreened. All electrons are taken to have one mean free path λ, which isn't calculated. Correlations that make electrons heavier are left out."], "values": {"plasma_frequency_eV": 4.67, "rms_fermi_velocity_1e5_m_per_s": 6.4, "resistivity_times_mean_free_path_1e-16_ohm_m2": 15.1, "lowest_plasma_frequency_eV": 2.82, "highest_plasma_frequency_eV": 5.36, "resistivity_times_mean_free_path_along_best_axis_1e-16_ohm_m2": 11.4, "resistivity_times_mean_free_path_along_worst_axis_1e-16_ohm_m2": 43.8}, "structure": {"cell": {"a": 4.467, "c": 10.054}, "sites": [["Sr", "2g", 0, 0.5, 0.2539], ["Pt", "1a", 0, 0, 0], ["Pt", "2g", 0, 0.5, 0.6183], ["Au", "1b", 0.5, 0.5, 0], ["Ge", "1c", 0.5, 0.5, 0.5], ["Ge", "1d", 0, 0, 0.5], ["Ge", "2g", 0, 0.5, 0.8682]], "relaxed_in": "r²SCAN", "starting_structure": "a calculated one from the Alexandria database"}, "ground_state": {"method": "r²SCAN", "program": "dft", "energy_above_hull_meV_per_atom": 6, "magnetic_order": "none"}, "notes_on_the_results": {"notes": ["The plasma frequency is 5.36 eV in the ab plane and 2.82 along c, with a root mean square of 4.67. On their own k-mesh, these sums have 0.41 states per eV and atom at the Fermi level.", "The resistivity times λ is 11.4 × 10⁻¹⁶ Ω m² in the ab plane and 43.8 along c, with a harmonic mean of 15.1."]}, "run_times": {"this_property": ["r²SCAN single point with band energies (10 atoms, 256 k-points, bands at 50 k-points): 31 s on 4 vCPUs (AMD EPYC).", "r²SCAN single point with band energies, 4 runs (10 atoms, 256 k-points): from 17 s (bands at 115 k-points) to 38 s (bands at 320 k-points) on 16 vCPUs (AMD EPYC), summing to 1.9 min.", "BoltzTraP2, band interpolation and Boltzmann transport, 3 runs (10 atoms, 6 bands): from 6 s (50 irreducible k-points) to 8 s (252 irreducible k-points) on 4 vCPUs (AMD EPYC), summing to 20 s.", "Together these used 34 vCPU-minutes."]}}